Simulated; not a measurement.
{"formula": "C32H26F10N2O4", "space_group": "P-1", "property": "orbital make-up of the electronic states", "method": {"name": "r²SCAN+rVV10, with Löwdin's projections of the states", "program": "our DFT code", "known_error": "In our tests on 61 crystals, our DFT code and VASP agreed within 0.05 eV on a centre and 1 point on a share nine times in ten, but another choice of orbitals often changes a share by 10 to 60% of itself, and typically moves a centre by 0.1 eV, or by 0.3 for an early metal's d and 0.7 for a metal's p."}, "notes": ["Our DFT code projects the states on free atoms' orbitals, made orthogonal by Löwdin's method, and our own script averages over energy, so counts and shares are approximate.", "A shell's centre is the mean energy of the middle 80% of its filled states, over all its element's atoms, and its marks are the means around their 10% and 90% points. Its count includes its share of the bonds, so a formally empty shell has one too.", "Energies are from the valence-band top, and states are counted down to −12 eV. A shell may have gaps between its marks, so its centre is a mean and needn't be a level. Weight in a distant band can pull a mark far out, and the centre too.", "The shares of the highest filled and the lowest empty state are means over any states that are degenerate with them. Those within 0.3 eV can differ, since a flatter band nearby can outweigh that state.", "The rest of the states lies in shells that aren't named, such as most elements' outer s, or in no orbital, as between the atoms.", "The remaining notes are on the crystal's structure and ground state.", "In a crystal of molecules, the gap in r²SCAN+rVV10 was typically 35 to 45% narrower than by G₀W₀ in our tests."], "caution": "Some of these results are doubtful; see the notes after them.", "values": {"filled_shells": {"C 2p": {"electrons_per_atom": 2.6, "centre_eV": -4.97, "lower_mark_eV": -9.7, "upper_mark_eV": -0.7}, "H 1s": {"electrons_per_atom": 0.6, "centre_eV": -5.16, "lower_mark_eV": -10.0, "upper_mark_eV": -2.6}, "O 2p": {"electrons_per_atom": 4.7, "centre_eV": -4.3, "lower_mark_eV": -8.7, "upper_mark_eV": -1.1}, "N 2p": {"electrons_per_atom": 3.5, "centre_eV": -5.83, "lower_mark_eV": -9.8, "upper_mark_eV": -1.5}, "F 2p": {"electrons_per_atom": 5.2, "centre_eV": -6.36, "lower_mark_eV": -9.6, "upper_mark_eV": -3.6}}, "shares_within_0.3_eV_of_the_valence_band_top_percent": {"C 2p": 79, "F 2p": 9, "O 2p": 7, "H 1s": 3, "the rest": 1}, "shares_within_0.3_eV_of_the_conduction_band_bottom_percent": {"C 2p": 47, "O 2p": 25, "N 2p": 23, "H 1s": 1, "the rest": 5}, "shares_of_the_highest_filled_state_percent": {"C 2p": 69, "O 2p": 18, "F 2p": 8, "H 1s": 3, "N 2p": 2, "the rest": 1}, "shares_of_the_lowest_empty_state_percent": {"C 2p": 47, "O 2p": 25, "N 2p": 22, "H 1s": 1, "the rest": 5}}, "structure": {"cell": {"a": 6.741, "b": 7.97, "c": 14.79, "alpha": 76.95, "beta": 80.34, "gamma": 67.39}, "sites": [["C", "2i", 0.0195, 0.0368, 0.04], ["C", "2i", 0.0973, 0.1052, 0.744], ["C", "2i", 0.1459, 0.9031, 0.7514], ["C", "2i", 0.169, 0.8272, 0.6724], ["C", "2i", 0.1745, 0.7842, 0.8376], ["C", "2i", 0.2174, 0.6389, 0.678], ["C", "2i", 0.2263, 0.5942, 0.846], ["C", "2i", 0.2445, 0.5256, 0.7653], ["C", "2i", 0.2457, 0.5568, 0.5928], ["C", "2i", 0.2717, 0.4663, 0.9375], ["C", "2i", 0.2777, 0.3613, 0.3419], ["C", "2i", 0.2909, 0.2026, 0.4068], ["C", "2i", 0.2983, 0.3573, 0.2476], ["C", "2i", 0.3287, 0.0401, 0.3764], ["C", "2i", 0.3385, 0.1947, 0.2154], ["C", "2i", 0.354, 0.0369, 0.282], ["H", "2i", 0.0668, 0.8244, 0.2272], ["H", "2i", 0.1141, 0.1704, 0.6715], ["H", "2i", 0.1667, 0.5247, 0.9959], ["H", "2i", 0.1501, 0.9177, 0.6049], ["H", "2i", 0.168, 0.4552, 0.6051], ["H", "2i", 0.2062, 0.1285, 0.7828], ["H", "2i", 0.1801, 0.6615, 0.5331], ["H", "2i", 0.3017, 0.8424, 0.9434], ["H", "2i", 0.2844, 0.3786, 0.7706], ["H", "2i", 0.256, 0.3356, 0.9363], ["H", "2i", 0.3061, 0.11, 0.1072], ["H", "2i", 0.4376, 0.4338, 0.9521], ["H", "2i", 0.4167, 0.4839, 0.5739], ["O", "2i", 0.2055, -0.0032, 0.0596], ["O", "2i", 0.3664, 0.1949, 0.1232], ["N", "2i", 0.1622, 0.8585, 0.9186], ["F", "2i", 0.2384, 0.5192, 0.3706], ["F", "2i", 0.2601, 0.2075, 0.498], ["F", "2i", 0.2773, 0.5128, 0.186], ["F", "2i", 0.3329, 0.8881, 0.4382], ["F", "2i", 0.3906, 0.8783, 0.2539]], "relaxed_in": "r²SCAN+rVV10", "starting_structure": "a measured one from the Crystallography Open Database"}, "ground_state": {"method": "r²SCAN+rVV10", "program": "our DFT code", "energy_above_hull_meV_per_atom": 306, "magnetic_order": "none"}, "notes_on_the_results": {"notes": ["What a shell has below the lowest energy that is counted, as in the 2s bands of N, O and F, is left out, so its count can be short. That limit may run through a band here, so the marks and centres of H 1s may depend on it.", "The remaining notes are on the crystal's structure and ground state.", "Its volume ends 7% smaller than in the measured structure from which it began. The calculation leaves out thermal and zero-point expansion."]}, "run_times": {"this_property": ["Our DFT code, r²SCAN+rVV10 single point with density of states (74 atoms, 48 k-points, 288-point k-mesh for the density of states): 6.4 min on 16 vCPUs (Intel Xeon)."]}}